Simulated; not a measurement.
{"formula": "NpCl6", "space_group": "R-3", "property": "effective masses", "method": {"name": "r²SCAN+rVV10 without spin–orbit coupling or phonons, as the bare bands' conductivity masses, averaged over each edge's carriers at 300 K", "program": "The DFT code and BoltzTraP2 26.3.1", "known_error": "We have no test on magnets or on crystals of molecules or on bands as narrow as its electrons' and holes', whose masses depend strongly on the functional, and whose real carriers often hop as small polarons."}, "notes": ["A carrier's mass is the harmonic mean over directions.", "The distance to the next band is the least at one k-point, among the states within 0.1 eV of the edge.", "The moments are held in their order, which a real crystal may have lost at 300 K. Another order, even of nearly the same energy, can halve or double a heavy mass.", "Values are capped at 50 mₑ. A heavier mass is only rough, and the interpolation's noise can make it far too light.", "In reality an actinide's 5f bands are much changed by spin–orbit coupling and by correlation, which are left out, so the figures for any edge that is made of them are only a rough guide.", "The remaining notes are on the crystal's structure and ground state.", "A partly filled 5f shell has several states in r²SCAN, and a calculation can end in one that is up to 0.1 eV per atom above the lowest, with another gap and another ranking of the magnetic orders.", "The ground state's moments on neptunium are the spins alone, without the orbital moments that spin–orbit coupling brings. The real moments on neptunium, and their order, may be quite different, or they may vanish.", "r²SCAN puts the filled 5f levels of neptunium too high and the empty ones too low, so the real gap may be much wider than r²SCAN's, as it was by 1.5 to 2 eV in our tests of three dioxides.", "With spin–orbit coupling a gap in r²SCAN+rVV10 is usually too narrow, so it needn't be nearer the real one than the gap without.", "r²SCAN+rVV10 can choose the wrong magnetic order, or give one to a crystal that really has none."], "structure": {"cell": {"a": 6.28, "c": 17.398}, "sites": [["Np", "3a", 0, 0, 0], ["Cl", "18f", 0.0184, 0.3476, 0.585]], "relaxed_in": "r²SCAN+rVV10", "starting_structure": "a calculated one, made by putting other elements into a structure from the Materials Project or the Crystallography Open Database and relaxing it with the learned potential PET-OMat"}, "values": {"electron_mass_mₑ": 15, "electron_masses_by_direction_mₑ": {"in the ab plane": 10, "along c": "over 50"}, "electron_density_of_states_mass_mₑ": 9.5, "effective_density_of_conduction_states_at_300_K_per_cm3": 7.4e+20, "distance_to_the_next_conduction_band_of_its_spin_eV": 0.0, "hole_mass_mₑ": 4.9, "hole_masses_by_direction_mₑ": {"in the ab plane": 3.4, "along c": "over 50"}, "hole_density_of_states_mass_mₑ": 9.4, "effective_density_of_valence_states_at_300_K_per_cm3": 7.2e+20, "distance_to_the_next_valence_band_of_its_spin_eV": 0.01}, "ground_state": {"method": "r²SCAN+rVV10", "program": "dft", "energy_above_hull_meV_per_atom": 0, "magnetic_order": "antiferromagnetic"}, "notes_on_the_results": {"notes": ["Electrons: 9.96 mₑ in the ab plane and 440 along c, with a harmonic mean of 14.8. Their density-of-states mass, with all bands and valleys, is 9.51 mₑ. At the edge's own wavevector, the next band of its spin lies 0.12 eV higher. Among the states within 0.1 eV of the edge, that vertical distance falls to zero.", "Holes: 3.39 mₑ in the ab plane and 55 along c, with a harmonic mean of 4.94. Their density-of-states mass, with all bands and valleys, is 9.41 mₑ. At the edge's own wavevector, the next band of its spin lies 0.06 eV lower. Among the states within 0.1 eV of the edge, that vertical distance falls to about 0.01 eV.", "The magnetic cell is twice as large as the crystal's primitive cell. That folds the bands, so the next band can be the same one, brought from another wavevector."]}, "run_times": {"this_property": ["r²SCAN+rVV10 single point with band energies, 5 runs (14 atoms, 108 k-points, spin-polarised): from 45 s (bands at 1 k-point) to 1.7 min (bands at 190 k-points) on 16 vCPUs (Intel Xeon), summing to 6.4 min.", "BoltzTraP2, band interpolation and Boltzmann transport (14 atoms, 34 bands, 185 irreducible k-points): 14 s on 4 vCPUs (Intel Xeon).", "Together these used 1.7 vCPU-hours."]}}